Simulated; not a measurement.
{"formula": "Li2CoGeS4", "space_group": "Pc", "property": "magnetic ordering temperature, exchange couplings and magnons", "method": {"name": "r²SCAN fit to collinear orders' energies, with a classical Monte Carlo", "program": "The DFT code and UppASD 6.0.2", "known_error": "On insulators in our tests, it came within a quarter of the measured ordering temperature for 8 of 17, and was mostly too high."}, "notes": ["These values belong to the calculated collinear order, which may well not be the real one, and another order would have others.", "The couplings are from the energies of collinear orders, with the relaxed crystal held. 21 runs were made, in cells of up to 32 atoms. The k-meshes have 16 to 36 points.", "The Curie–Weiss temperature is much rougher than an ordering temperature, and can have the wrong sign where couplings compete.", "A coupling's neighbours are the number of such pairs that an atom of its first site has, on average.", "With the same couplings, quantum spins S would have mean-field and Curie–Weiss temperatures (S + 1)/S times as large as these classical ones.", "The remaining notes are on the crystal's structure and ground state.", "r²SCAN can choose the wrong magnetic order, or give one to a crystal that really has none."], "caution": "Some of these results are doubtful; see the notes after them.", "values": {"neel_temperature_K": null, "mean_field_temperature_K": null, "curie_weiss_temperature_K": -7.8, "model_keeps_the_order": null, "magnon_bandwidth_meV": null, "mean_spins_with_what_they_induce_μB": {"Co": 3.0}, "chief_couplings": [{"pair": "Co–Co", "distance_Å": 5.51, "neighbours": 2, "spins": "opposed", "J_meV": -0.51}, {"pair": "Co–Co", "distance_Å": 5.51, "neighbours": 2, "spins": "parallel", "J_meV": -0.2}, {"pair": "Co–Co", "distance_Å": 6.53, "neighbours": 2, "spins": "parallel", "J_meV": 0.31}, {"pair": "Co–Co", "distance_Å": 6.53, "neighbours": 2, "spins": "parallel", "J_meV": -0.13}, {"pair": "Co–Co", "distance_Å": 6.53, "neighbours": 2, "spins": "opposed", "J_meV": 0.1}, {"pair": "Co–Co", "distance_Å": 7.84, "neighbours": 2, "spins": "opposed", "J_meV": -0.57}]}, "structure": {"cell": {"a": 6.215, "b": 6.517, "c": 9.993, "beta": 128.37}, "sites": [["Li", "2a", 0, 0.1587, 0], ["Li", "2a", 0.2518, 0.331, 0.7559], ["Co", "2a", 0.7422, 0.3227, 0.2477], ["Ge", "2a", 0.494, 0.1767, 0.5021], ["S", "2a", 0.1271, 0.1913, 0.4937], ["S", "2a", 0.3919, 0.3198, 0.2673], ["S", "2a", 0.6178, 0.1478, 0.0121], ["S", "2a", 0.8394, 0.3428, 0.7341]], "relaxed_in": "r²SCAN", "starting_structure": "a calculated one from the Materials Cloud three-dimensional crystals database, as copied in the data set Massive Atomic Diversity"}, "ground_state": {"method": "r²SCAN", "program": "dft", "energy_above_hull_meV_per_atom": 0, "magnetic_order": "antiferromagnetic"}, "notes_on_the_results": {"notes": ["They are fitted to E = −Σ J e·e over pairs of unit vectors, so a positive J favours parallel spins. There are 7 couplings, out to 7.8 Å, which take in those of longer bonds. Of the couplings, 1 is too small to tell from none, and taken as none. The fit misses the energies by 0.07 meV per spin, where those energies span 2.5 meV per spin. So large a misfit could hide weak couplings that matter, so the results are rough.", "All of one atom's couplings add up to: Co +1.93 meV. In such a sum each counts as positive where it favours this order. In the model, parallel spins lie 2.0 meV per spin above this order, with the structure held.", "Cooled in UppASD, the model ends in a spiral or canted state, 0.02 meV per spin below this order. That gain is 1.6% of the cooled state's energy. In that state the Co–Co pairs at 5.51 Å that are parallel in this order have a mean cosine of −0.31, and the Co–Co pairs at 6.53 Å that are parallel in this order have a mean cosine of −0.34. The gain is under twice what the fit misses its own energies by, so it doesn't show which state is really lower.", "In a classical Monte Carlo (UppASD) the cooled state orders at 3.6 K, against 7.5 K in mean field. Since that state isn't the collinear order that was calculated, neither of its temperatures is given as a value.", "The remaining notes are on the crystal's structure and ground state.", "Without a U, the gap in r²SCAN of a compound with moments on an open d shell can be several times too narrow."]}, "run_times": {"this_property": ["r²SCAN single point, 20 runs (spin-polarised): from 11 s (32 atoms, 18 k-points) to 37 s (32 atoms, 16 k-points) on 16 vCPUs (AMD EPYC), summing to 6.4 min.", "r²SCAN single point (16 atoms, 36 k-points, spin-polarised): 29 s on 4 vCPUs (AMD EPYC).", "UppASD, classical Heisenberg Monte Carlo temperature scan with the model's ground state (4 spins and 24 couplings per cell, supercells of some thousands of spins): 37 s on 16 vCPUs (AMD EPYC).", "Together these used 1.9 vCPU-hours."]}}